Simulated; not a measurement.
{"formula": "LaTiNbO6", "space_group": "C2", "property": "elastic stiffness", "method": {"name": "r²SCAN, from the stresses under strains of about 1% with the atoms relaxed, at 0 K", "program": "dft", "known_error": "In our tests of r²SCAN on semiconductors and insulators without moments, the bulk modulus was typically 6% from the measured one (167 crystals), and the shear modulus 4%, mostly too high (57)."}, "notes": ["The constants are the independent ones, in Voigt's notation, with x along a and y in the plane of a and b.", "The first three moduli are a polycrystal's, as Hill's means of Reuss's and Voigt's bounds, and they give the sound speeds and the Debye temperature. The hydrostatic bulk modulus is a single crystal's, in the limit of zero pressure. The minimum conductivity is Cahill's estimate of what vibrations alone would carry in the same solid fully disordered, at high temperature, and isn't the crystal's.", "An elastically stable crystal can still have unstable vibrations.", "The remaining notes are on the crystal's structure and ground state.", "In a wide-gap oxide of Ti, V, Nb, Ta, Mo or W, the gap in r²SCAN is typically 0 to 15% below the measured edge of absorption, by our tests."], "structure": {"cell": {"a": 11.191, "b": 8.858, "c": 5.273, "beta": 115.06}, "sites": [["La", "2a", 0, 0, 0], ["La", "2b", 0, 0.3796, 0.5], ["Ti", "4c", 0.236, 0.6059, 0.2023], ["Nb", "4c", 0.2304, 0.77, 0.6955], ["O", "4c", 0.1411, 0.6063, 0.7931], ["O", "4c", 0.1406, 0.1498, 0.4041], ["O", "4c", 0.141, 0.2279, 0.9029], ["O", "4c", 0.1406, 0.7678, 0.2865], ["O", "4c", 0.1404, 0.9343, 0.7724], ["O", "4c", 0.1462, 0.4467, 0.2785]], "relaxed_in": "r²SCAN", "starting_structure": "a calculated one from the Materials Project"}, "values": {"bulk_modulus_GPa": 128, "shear_modulus_GPa": 54.9, "young_modulus_GPa": 144, "poisson_ratio": 0.31, "elastically_stable": true, "elastic_constants_GPa": {"C11": 182, "C12": 73.6, "C13": 99.8, "C22": 221, "C23": 128, "C33": 230, "C44": 71.9, "C55": 72.5, "C66": 36.5, "C15": -32.3, "C25": -21.1, "C35": -46.3, "C46": -8.2}, "density_g_per_cm3": 5.27, "hydrostatic_bulk_modulus_GPa": 118, "bulk_modulus_bounds_GPa": [118, 137], "shear_modulus_bounds_GPa": [51.5, 58.3], "universal_anisotropy_index": 0.83, "bulk_over_shear_modulus": 2.32, "young_moduli_along_x_y_z_GPa": [134, 147, 127], "linear_compressibilities_along_x_y_z_per_TPa": [4.1, 2.36, 2.02], "longitudinal_sound_speed_km_per_s": 6.17, "transverse_sound_speed_km_per_s": 3.23, "mean_sound_speed_km_per_s": 3.61, "debye_temperature_K": 455, "minimum_lattice_thermal_conductivity_W_per_m_K": 1.3}, "ground_state": {"method": "r²SCAN", "program": "dft", "energy_above_hull_meV_per_atom": 14, "magnetic_order": "none"}, "notes_on_the_results": {"notes": ["The remaining notes are on the crystal's structure and ground state.", "The crystal lies 14 meV per atom above another structure of this formula, one from the Materials Project in space group Pna2_1."]}, "run_times": {"this_property": ["r²SCAN relaxation in a fixed cell for the elastic constants, 9 runs (18 atoms, 90 k-points): from 16 s (3 steps) to 61 s (7 steps) on 16 vCPUs (AMD EPYC), summing to 5.2 min."]}}